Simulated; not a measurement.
{"material": "Cu₁₀Sn₃ with Co on 4 of 20 Cu sites and Bi on 2 of 6 Sn sites", "family": "alloyed compounds of solder joints and wire bonds", "design": {"compound": "Cu10Sn3", "pad_additive": "Co", "pad_percent": 20, "solder_additive": "Bi", "solder_percent": 40}, "formula": "Cu8Co2Sn2Bi", "started_from": "a measured structure of the plain compound (Brandon et al., Acta Crystallographica B 31, 774, 1975; Crystallography Open Database 2106488)", "space_group_of_that_start": "P6_3", "method": "r²SCAN, at 0 K, with the cell and atoms relaxed and without spin–orbit coupling", "check_against_measurements": {"summary": "For plain compounds the change of volume passed its check against diffraction, where differences between two missed by 1.6 percentage points (root mean square, 106 crystals), or 2.1 for those of Fe and Co (19). So did an additive's effect on it in alloys without Fe or Co, missing by 0.8 in 10 series. The heat was compared with calorimetry on 52 crystals, and on 11 additions, whose effects it missed by 3.7 kJ for each mole of atoms, against a bar of 2.5, and the energy above rivals is unchecked.", "properties": {"change of volume": {"bar": "missed, with an error in an additive's effect of 1.01 percentage points in alloys with Fe or Co, the only ones that missed, against a bar of 1 and 1.7 for predicting no change", "least_change_taken_as_resolved": "2.2 percentage points"}, "heat of reaction": {"bar": "missed, with an error in a change of 11 kJ for each mole of atoms, against a bar of 8 and 27 for predicting no change", "least_change_taken_as_resolved": "11.1 kJ/mol of atoms"}}}, "warnings": "The compound is in the lowest of the ordered structures that were tried, which isn't always the one that is known, and it may form only when hot or under pressure. Most measured compounds of Cu, Ni, Fe and Co give out more heat than is calculated, so a positive heat needn't mean that one doesn't form. The rivals are the elements and a list of binary compounds, calculated in the same way, with no solid solutions or ternary compounds. Phonons aren't tested.", "volume_change_on_forming_from_the_solid_elements_percent": -10.11, "heat_of_formation_kJ_per_mole_of_atoms": 13.15, "energy_above_its_rivals_kJ_per_mole_of_atoms": 14.69, "rivals_lowest_mixture_by_shares_of_the_atoms": {"Cu": 0.462, "Co": 0.154, "Bi": 0.077, "CuSn": 0.308}, "largest_move_of_an_atom_on_relaxing_angstrom": 0.34, "largest_strain_of_the_cells_shape_percent": 2.0, "passes_the_test_of_stability": false, "test_of_stability": "On relaxing, no atom moves by over 0.6 Å and the cell's shape strains by at most 12%. The crystal also lies at most 5 kJ for each mole of atoms above its rivals, or, if the compound without additives already lies above its own rivals, at most 5 kJ more than that.", "volume_cubic_angstrom_per_atom": 14.158, "density_g_per_cm3": 9.677, "structure_before_relaxing": {"cell_angstrom": [[7.3052, 0.0, 0.0], [-3.6526, 6.3265, 0.0], [0.0, 0.0, 7.8374]], "symbols": ["Cu", "Cu", "Cu", "Cu", "Cu", "Cu", "Cu", "Cu", "Co", "Cu", "Co", "Cu", "Cu", "Cu", "Cu", "Cu", "Cu", "Co", "Cu", "Co", "Sn", "Sn", "Sn", "Bi", "Sn", "Bi"], "fractional_positions": [[0.0, 0.0, 0.0], [0.0, 0.0, 0.5], [0.33333, 0.66667, 0.0677], [0.66667, 0.33333, 0.5677], [0.33333, 0.66667, 0.404], [0.66667, 0.33333, 0.904], [0.33333, 0.66667, 0.7327], [0.66667, 0.33333, 0.2327], [0.0179, 0.3528, 0.5622], [0.6651, 0.0179, 0.0622], [0.6472, 0.6651, 0.5622], [0.9821, 0.6472, 0.0622], [0.3349, 0.9821, 0.5622], [0.3528, 0.3349, 0.0622], [0.035, 0.3574, 0.8946], [0.6776, 0.035, 0.3946], [0.6426, 0.6776, 0.8946], [0.965, 0.6426, 0.3946], [0.3224, 0.965, 0.8946], [0.3574, 0.3224, 0.3946], [0.02, 0.32, 0.2277], [0.7, 0.02, 0.7277], [0.68, 0.7, 0.2277], [0.98, 0.68, 0.7277], [0.3, 0.98, 0.2277], [0.32, 0.3, 0.7277]]}, "structure_after_relaxing": {"cell_angstrom": [[7.2539, 0.0024, 0.0182], [-3.6248, 6.3152, 0.0097], [0.0197, 0.0233, 8.0341]], "symbols": ["Cu", "Cu", "Cu", "Cu", "Cu", "Cu", "Cu", "Cu", "Co", "Cu", "Co", "Cu", "Cu", "Cu", "Cu", "Cu", "Cu", "Co", "Cu", "Co", "Sn", "Sn", "Sn", "Bi", "Sn", "Bi"], "fractional_positions": [[-0.00026, 0.00027, 0.0117], [0.001, 0.00295, 0.45729], [0.32968, 0.66369, 0.0597], [0.66703, 0.32571, 0.53702], [0.32979, 0.66864, 0.409], [0.66608, 0.33046, 0.9175], [0.346, 0.68024, 0.73093], [0.6618, 0.32365, 0.22903], [0.02993, 0.35777, 0.559], [0.67002, 0.02343, 0.06392], [0.64202, 0.67146, 0.5511], [0.97039, 0.63999, 0.06788], [0.33499, 0.97123, 0.55792], [0.35718, 0.3319, 0.07038], [0.02361, 0.35307, 0.90731], [0.66954, 0.02111, 0.39379], [0.64218, 0.68468, 0.90386], [0.96411, 0.63678, 0.39217], [0.33407, 0.9699, 0.90678], [0.36324, 0.33955, 0.39754], [0.02572, 0.32284, 0.23856], [0.7167, 0.03356, 0.72596], [0.67695, 0.69643, 0.23284], [0.97254, 0.68187, 0.72906], [0.28643, 0.97302, 0.23461], [0.31928, 0.29582, 0.73098]]}, "additives_sites": "One ordered arrangement, the lowest that the learned potential PET-MAD found on relaxing candidates. It also gave the starting volume.", "moments_from_a_parallel_start_bohr_magnetons": [-0.01, -0.0, 0.0, 0.01, 0.01, -0.0, -0.01, -0.01, 1.47, 0.01, 1.59, 0.0, -0.01, 0.01, -0.01, -0.03, -0.01, 1.51, -0.0, 1.57, -0.01, -0.02, -0.0, -0.02, -0.01, -0.02], "run_times": ["search of arrangements with the learned potential PET-MAD (26 atoms): 135 s on 16 vCPUs (AMD EPYC).", "r²SCAN relaxation of the cell (26 atoms): 5,110 s on 16 vCPUs (Intel Xeon).", "r²SCAN relaxation of the cell, 3 runs (26 atoms): 3,980 to 6,627 s each on 60 vCPUs (AMD EPYC, Intel Xeon)."]}